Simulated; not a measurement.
{"title": "Cd dissolved in V₂N", "series": ["Cd in conducting nitrides, between the sites", "Cd in conducting nitrides, on a metal's site", "Cd in conducting nitrides, on a non-metal's site", "Guests in V₂N, between the sites", "Guests in V₂N, on the N site", "Guests in V₂N, on the V site"], "method": "Plane-wave PAW DFT in our DFT code, in a neutral periodic cell of the ideal crystal, of fixed size, at 0 K, with no zero-point energy or spin–orbit coupling. The learned potential PET-MAD-S 1.6 proposed starting structures, and gives none of the values. r²SCAN relaxed them with quicker settings: a 2×2×2 k-mesh, a smearing of 0.2 eV, coarser grids, larger cores for a host's late metals, and plane waves that fade out around 390 eV. r²SCAN's energies are single points at those structures, on a 6×6×6 mesh (interpolated from a coarser one) with that cutoff at 510 eV and a search for lower electronic and magnetic states, and are extrapolated from a smearing of 0.1 eV to none. PBEsol, RPBE and optB86b-vdW gave single points on the coarse mesh, with spin only where r²SCAN has moments and with those structures stretched to each one's own lattice, and take r²SCAN's correction for the mesh.", "definitions": "A solution energy is that of putting one guest atom in the crystal, and is positive where that costs energy. The guest comes from hexagonal close-packed Cd. A removed host atom goes to a reservoir at either of two limits. Each is where the host meets that pure element (body-centred cubic V; N₂ gas) or, if that comes first, where the other element's vacancies cost nothing. Each method has its own limits, which are named as in r²SCAN. These are outer bounds, which ignore antisites, the host's other compounds and any that the guest would form. A relaxation volume is by how much the defect would swell the crystal at a fixed shape (which the bulk modulus also assumes), from the cell's pressure. The strain energy is roughly what that swelling would take off the solution energy, and hasn't been taken off. A route's highest saddle includes the making of any vacancy, and so is its activation energy in equilibrium, along its easiest direction. Routes and sites that aren't listed aren't compared, and may be lower.", "known_errors": "These solution energies haven't been checked against measurements. Interstitials' barriers in compounds haven't been checked against measurements. In compounds, activation energies were on average 51% off the measured ones, and 9 of 10 were too high. That misses our mark for the values. In tests, a final mesh 1.6 times as dense moved 9 solution energies by 0.03 eV on average (0.9% of their size, and 0.06 eV at most). Cells of twice the size moved 15 solution energies by 0.05 eV on average (1.4% of their size, and 0.19 eV at most). VASP in our DFT code's place moved 9 solution energies by 0.01 eV on average (0.3% of their size, and 0.03 eV at most).", "host": {"name": "V₂N", "structure": "ε-Fe₂N type, a hexagonal metal with half its octahedral holes filled", "space_group": "P-31m (162)", "r²SCAN lattice constants, Å": [4.876, 4.876, 4.515], "r²SCAN bulk modulus, GPa": 287, "supercell": "108 sites, at least 10.75 Å from their images", "formation energy, eV per atom": {"r²SCAN": -1.1, "PBEsol": -1.12, "RPBE": -0.85, "optB86b-vdW": -1.1}, "r²SCAN mean Bader charges, e": {"V": 0.89, "N": -1.79}, "r²SCAN chemical potentials, in eV from the pure elements'": {"V-rich": {"V": 0.0, "N": -3.29}, "N-rich": {"V": -1.64, "N": 0.0}}}, "sites": {"on the V site": {"solution energy, eV": {"against pure V": {"r²SCAN": 4.38, "PBEsol": 4.38, "RPBE": 4.25, "optB86b-vdW": 4.31}, "V-rich": {"r²SCAN": 4.38, "PBEsol": 4.38, "RPBE": 4.25, "optB86b-vdW": 4.31}, "N-rich": {"r²SCAN": 2.74, "PBEsol": 2.7, "RPBE": 2.98, "optB86b-vdW": 2.66}}, "agreement": "r²SCAN, PBEsol, RPBE and optB86b-vdW put its value against pure V from 4.25 to 4.38 eV, a spread of 3% of r²SCAN's value.", "in r²SCAN": {"guest's nearest atoms' distances, Å": {"N": [2.21, 2.23, 2.23], "V": [2.69, 2.69, 2.7, 2.78, 2.78, 2.83, 2.83]}, "guest's Bader charge, e": 0.16, "guest's Bader volume, Å³": 15.0, "guest's moment, μB": 0.0, "relaxation volume, Å³": 7.7, "those distances in the perfect crystal, Å": {"N": [1.98, 1.98, 1.98]}, "guest's distance from the site, Å": 0.18, "largest move of a host atom, Å": 0.26, "strain energy of the fixed cell, eV": 0.05, "atoms around the guest (x y z from it, Å)": "N -0.96 1.66 1.09; N 1.71 0.06 -1.43; N -0.91 -1.45 -1.43; V 0.76 1.52 2.09; V -1.69 0.10 2.09; V 0.81 -1.40 2.16; V -0.08 -2.78 -0.20; V 2.44 -1.32 -0.20; V 2.41 1.47 -0.20; V -2.48 -1.35 -0.20; V 0.78 -1.36 -2.47; V -2.52 1.49 -0.12; V -0.03 2.93 -0.12; V -1.67 0.00 -2.50; V 0.84 1.45 -2.50; N 1.57 -2.73 0.93"}}, "on the N site": {"solution energy, eV": {"against pure N": {"r²SCAN": 9.6, "PBEsol": 9.74, "RPBE": 8.83, "optB86b-vdW": 9.46}, "V-rich": {"r²SCAN": 6.31, "PBEsol": 6.37, "RPBE": 6.29, "optB86b-vdW": 6.18}, "N-rich": {"r²SCAN": 9.6, "PBEsol": 9.74, "RPBE": 8.83, "optB86b-vdW": 9.46}}, "agreement": "r²SCAN, PBEsol, RPBE and optB86b-vdW put its value against pure N from 8.83 to 9.74 eV, a spread of 9% of r²SCAN's value.", "in r²SCAN": {"guest's nearest atoms' distances, Å": {"V": [2.32, 2.32, 2.32, 2.76, 2.76, 2.76, 2.84, 2.84, 2.84]}, "guest's Bader charge, e": -0.92, "guest's Bader volume, Å³": 18.1, "guest's moment, μB": 0.0, "relaxation volume, Å³": 16.8, "those distances in the perfect crystal, Å": {"V": [1.98, 1.98, 1.98, 1.98, 1.98, 1.98]}, "guest's distance from the site, Å": 1.11, "largest move of a host atom, Å": 0.69, "strain energy of the fixed cell, eV": 0.23, "atoms around the guest (x y z from it, Å)": "V -1.16 -2.01 -0.15; V -1.16 2.01 -0.15; V 2.32 0.00 -0.15; V -1.64 0.00 -2.22; V 0.82 -1.42 -2.22; V 0.82 1.42 -2.22; V -1.68 0.00 2.29; V 0.84 -1.45 2.29; V 0.84 1.45 2.29; N -2.50 -1.45 1.17; N 0.00 -2.89 1.17; N -2.50 1.45 1.17; N 2.50 -1.44 1.17; N 0.00 2.89 1.17; N 2.51 1.44 1.17; V -3.20 0.00 0.01; V 1.60 -2.77 0.01; V 1.60 2.77 0.01; N 0.00 0.00 3.38", "each Wyckoff site's energy over the lowest, with the quicker settings, eV": [["1a", 0.0], ["2d", 0.16]]}}, "added, as an interstitial": {"solution energy, eV": {"r²SCAN": 7.55, "PBEsol": 7.57, "RPBE": 7.42, "optB86b-vdW": 7.32}, "agreement": "r²SCAN, PBEsol, RPBE and optB86b-vdW put it from 7.32 to 7.57 eV, a spread of 3% of r²SCAN's value.", "in r²SCAN": {"form": "The guest lies off the sites, 0.93 Å from the nearest. Empty or shared sites: N (0.9 Å from the guest), V (1.6 Å from the guest), V (1.6 Å from the guest), V (1.6 Å from the guest). An atom of V (2.3 Å from the guest) lies off the sites, 1.94 Å from an atom of N. An atom of V (2.3 Å from the guest) lies off the sites, 1.94 Å from an atom of N. An atom of V (2.3 Å from the guest) lies off the sites, 1.94 Å from an atom of N. An atom of N (3.1 Å from the guest) lies off the sites, 1.95 Å from an atom of V.", "guest's nearest atoms' distances, Å": {"V": [2.35, 2.35, 2.35, 2.66, 2.66, 2.66, 2.92, 2.92, 2.92]}, "guest's Bader charge, e": -0.85, "guest's Bader volume, Å³": 18.2, "guest's moment, μB": 0.0, "relaxation volume, Å³": 22.9, "atoms around the guest (x y z from it, Å)": "V -0.89 -2.11 -0.49; V 2.28 0.28 -0.49; V -1.38 1.83 -0.49; V -1.68 0.03 2.06; V 0.82 -1.47 2.06; V 0.87 1.44 2.06; V 0.80 1.41 -2.43; V 0.82 -1.40 -2.43; V -1.62 -0.02 -2.43; N 0.00 0.00 3.05; N 0.03 -2.93 1.00; N 2.52 1.49 1.00; N -2.55 1.44 1.00; N 2.51 -1.44 -1.36; N 0.00 2.89 -1.36; N -2.50 -1.45 -1.36; V 1.65 -2.81 -0.20; V 1.61 2.83 -0.20; V -3.26 -0.02 -0.20", "strain energy of the fixed cell, eV": 0.42}}}, "compared": {"V-rich": {"lowest of these sites": {"r²SCAN": "V site", "PBEsol": "V site", "RPBE": "V site", "optB86b-vdW": "V site"}, "each route's highest saddle over the guest on its lowest site, eV": {"as an interstitial": {"r²SCAN": 5.1, "PBEsol": 4.9, "RPBE": 4.98, "optB86b-vdW": 4.7}, "by V vacancies": {"r²SCAN": 5.02, "PBEsol": 5.39, "RPBE": 4.67, "optB86b-vdW": 5.13}}, "lowest of these routes": {"r²SCAN": "by V vacancies", "PBEsol": "as an interstitial", "RPBE": "by V vacancies", "optB86b-vdW": "as an interstitial"}}, "N-rich": {"lowest of these sites": {"r²SCAN": "V site", "PBEsol": "V site", "RPBE": "V site", "optB86b-vdW": "V site"}, "each route's highest saddle over the guest on its lowest site, eV": {"as an interstitial": {"r²SCAN": 6.74, "PBEsol": 6.58, "RPBE": 6.25, "optB86b-vdW": 6.34}, "by V vacancies": {"r²SCAN": 3.38, "PBEsol": 3.7, "RPBE": 3.39, "optB86b-vdW": 3.48}}, "lowest of these routes": {"r²SCAN": "by V vacancies", "PBEsol": "by V vacancies", "RPBE": "by V vacancies", "optB86b-vdW": "by V vacancies"}}}, "run_times": ["r²SCAN relaxation of the perfect supercell, in our DFT code (108 atoms): 55 s on 16 vCPUs (AMD EPYC).", "r²SCAN single points at the full cutoff, on the fine mesh with a search for lower electronic states, and on the coarse mesh, in our DFT code (108 atoms): 657 s on 16 vCPUs (AMD EPYC).", "single points in PBEsol, RPBE, optB86b-vdW, in our DFT code (108 atoms): 103 s on 8 vCPUs (AMD EPYC).", "relaxations of a reference crystal or molecule in each functional, in our DFT code, 8 runs (1 to 9 atoms): 8 to 49 s each on 8 vCPUs (AMD EPYC).", "a search for single sites' forms with the learned potential PET-MAD-S 1.6, which only proposes structures, 2 runs (108 atoms): 91 to 355 s each on 4 vCPUs (AMD EPYC).", "r²SCAN relaxations of one site, in our DFT code, 2 runs (108 atoms): 119 to 806 s each on 8 vCPUs (AMD EPYC 9755).", "r²SCAN single points at the full cutoff, on the fine mesh with a search for lower electronic states, and on the coarse mesh, in our DFT code, 9 runs (108 to 109 atoms): 37 to 50 s each on one H100.", "single points in PBEsol, RPBE, optB86b-vdW, in our DFT code, 3 runs (108 to 109 atoms): 11 to 38 s each on one H100.", "a search for forms and paths with the learned potential PET-MAD-S 1.6, which only proposes structures (109 atoms): 1,938 s on 8 vCPUs (Intel Xeon).", "a stretch of the search for the lowest path, which is many r²SCAN relaxations and elastic bands, in our DFT code (109 atoms): 461 s on one H100."]}